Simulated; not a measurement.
{"formula": "Ni2CoSbO6", "space_group": "P1", "property": "band gap and magnetic moments under pressure", "method": {"name": "r²SCAN+U (U = 2.4 eV on Ni and 2.3 eV on Co), from cells of slightly less and more volume with the shape and atoms relaxed, at 0 K", "program": "dft", "known_error": "In our tests of r²SCAN on nine mostly stiff crystals without moments, the gap's dE/d ln V was on average 1.0 eV from the measured one and its dE/dP 7 meV per GPa, though a soft crystal's error per GPa can be many times that, and those tests say nothing of a magnet's slopes."}, "notes": ["The slopes leave out spin–orbit coupling, which can change them.", "The remaining notes are on the crystal's structure and ground state.", "In our tests on oxides, the gap in r²SCAN with a U missed measured ones by 0.5 eV on average, and was about as often too wide as too narrow.", "r²SCAN+U can choose the wrong magnetic order, or give one to a crystal that really has none."], "values": {"gap_slope_with_pressure_meV_per_GPa": -5.9, "gap_slope_with_log_volume_eV": 1.14, "least_direct_gap_slope_with_log_volume_eV": 1.36, "log_moment_slope_with_log_volume": 0.09, "hydrostatic_bulk_modulus_GPa": 194}, "structure": {"cell": {"a": 5.073, "b": 5.128, "c": 5.429, "alpha": 90.69, "beta": 117.16, "gamma": 119.72}, "sites": [["Ni", "1a", 0, 0, 0], ["Ni", "1a", 0.0108, 0.5026, 0.5168], ["Co", "1a", 0.5968, 0.7965, 0.3873], ["Sb", "1a", 0.6035, 0.2996, 0.9046], ["O", "1a", 0.1001, 0.4092, 0.1929], ["O", "1a", 0.1164, 0.1996, 0.7015], ["O", "1a", 0.5022, 0.9138, 0.6949], ["O", "1a", 0.5001, 0.0958, 0.1958], ["O", "1a", 0.7793, 0.699, 0.1957], ["O", "1a", 0.7861, 0.5869, 0.7043]], "relaxed_in": "r²SCAN+U (U = 2.4 eV on Ni and 2.3 eV on Co)", "starting_structure": "a calculated one from the Alexandria database"}, "ground_state": {"method": "r²SCAN+U", "program": "dft", "energy_above_hull_meV_per_atom": 65, "band_gap_eV": 1.16, "band_gap_with_spin_orbit_eV": 1.14, "magnetic_order": "antiferromagnetic", "kind_of_order_is_decided_in_this_method": false}, "notes_on_the_results": {"notes": ["With 2% less and more volume (steps of 0.02 in ln V), and the shape and atoms relaxed, in the same magnetic order, the pressure changes by +4.07 and −3.69 GPa, which is a bulk modulus of 194 GPa. Each 1% of volume changes a by 0.29%, b by 0.31% and c by 0.35%, and the angles too.", "The r²SCAN+U gap changes by −25 meV when squeezed and by +21 meV when stretched, so dE/d ln V is 1.14 eV and dE/dP is −5.9 meV per GPa.", "The least direct gap changes by −29 meV when squeezed and by +26 meV when stretched, so its dE/d ln V is 1.36 eV and its dE/dP is −7.0 meV per GPa.", "The integral of the spin density's size, which is 0.77 μB per atom, changes by −0.18% when squeezed and by +0.17% when stretched, so d ln m/d ln V is 0.09."]}, "run_times": {"this_property": ["r²SCAN+U relaxation in a fixed cell, 9 runs (20 atoms, 192 k-points, spin-polarised): from 72 s (1 step) to 6.3 min (7 steps) on 16 vCPUs (AMD EPYC), summing to 39 min.", "r²SCAN+U single point with band energies, 3 runs (20 atoms, 192 k-points, spin-polarised): from 44 s to 65 s (both of those: bands at 89 k-points) on 16 vCPUs (AMD EPYC), summing to 2.7 min.", "Together these used 11 vCPU-hours."]}}